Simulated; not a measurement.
{"formula": "Li3NbO4", "space_group": "P2/c", "property": "point defect", "of": {"defect": "interstitial Li"}, "method": {"name": "HSE06 supercell at one k-point, with the atoms held where r²SCAN left them after a search in PBEsol, and corrected for its size", "program": "VASP 6.6.1, with our DFT code for the band gap and the permittivities, and pydefect 0.10.1 for the correction"}, "notes": ["Charges from +1 to −1 were calculated, in a supercell of 96 atoms whose images lie 9.8 Å apart. There, at one mean-value k-point, away from Γ, VASP relaxed seven defect structures with PBEsol, and then, with r²SCAN, the best at each charge that the defect held. A relaxation stops, often at its first step in the second functional, once it is predicted to gain under 4 meV more in the first or 8 meV in the second, and that gain is counted. One that runs out of steps may have up to 50 meV left. The size correction (after Kumagai and Oba) uses a static permittivity of 15 to 29 by axis.", "Only its likeliest places were calculated, so a lower one may have been missed. Only the nearest neighbours are listed, so longer bonds may be left out.", "In such a compound of Nb, HSE06's gap may be too wide as well as too narrow, and the levels' depths err with it.", "The remaining notes are on the crystal's structure and ground state.", "In a wide-gap oxide of Ti, V, Nb, Ta, Mo or W, the gap in r²SCAN is typically 0 to 15% below the measured edge of absorption, by our tests."], "caution": "Some of these results are doubtful; see the notes after them.", "structure": {"cell": {"a": 5.11, "b": 6.009, "c": 5.109, "beta": 108.78}, "sites": [["Li", "2e", 0, 0.0884, 0.25], ["Li", "2e", 0, 0.6283, 0.25], ["Li", "2f", 0.5, 0.8713, 0.25], ["Nb", "2f", 0.5, 0.3416, 0.25], ["O", "4g", 0.257, 0.136, 0.0172], ["O", "4g", 0.2749, 0.3901, 0.4976]], "relaxed_in": "r²SCAN", "starting_structure": "a calculated one from the Open Quantum Materials Database"}, "values": {"host_band_gap_eV": 5.48, "stable_charges": [1, 0], "further_charges_may_be_stable": true, "transition_levels": [{"charges": "+1/0", "above_valence_band_eV": 4.58, "below_conduction_band_eV": 0.9}]}, "ground_state": {"method": "r²SCAN", "program": "our DFT code", "energy_above_hull_meV_per_atom": 6, "magnetic_order": "none"}, "notes_on_the_results": {"notes": ["VASP then ran HSE06 on three of the defect's structures and on the perfect cell, with the atoms held. Those are the states that were stable in r²SCAN or might become so, and the hybrid hasn't tested any other charge. The valence-band top is the perfect cell's highest level, moved by r²SCAN's step from its k-point to the true top, and the gap of 5.5 eV is HSE06's by our DFT code.", "The study in r²SCAN has these doubts. A charge more negative than 0 would be unusual for this defect, and isn't counted. By this method an electron also traps itself in the perfect crystal, by 0.81 eV, so no more than the rest of its depth binds it to the defect. Whether a charge more negative than 0 is stable isn't known, since that turns on an energy that this method can't give. The hybrid ran only on its structures, so a level beside a charge of −1 isn't settled here either.", "As the Fermi level rises through the gap, the defect's charge seems to go from +1 to 0, then −1. (+1/0) lies 4.58 eV above the valence-band top and 0.90 eV below the conduction-band bottom. (0/−1) isn't settled, and came out 4.99 eV above the valence-band top and 0.49 eV below the conduction-band bottom.", "Counting from the valence-band top, the study from r²SCAN's energies, in the same gap, has (+1/0) at 4.37 eV; (0/−1) unsettled at 5.29 eV. That study's energy at a charge of 0 isn't plain r²SCAN's, whose self-interaction tends to spread a carrier. The trapped electron's energy is taken from its orbital, as calculated in the same structure without that carrier. Not all of that study's levels are settled.", "At a charge of +1, it has 4 O at 1.84 to 1.88 Å and 3 Li at 2.18 to 2.25 Å. At a charge of 0, with one unpaired electron and 80% of the atoms' spin on two Nb, it has 4 O at 1.86 Å and 3 Li at 2.17 to 2.21 Å. At a charge of −1, it has 4 O at 1.72 to 1.95 Å.", "With self-interaction taken out, the study in r²SCAN traps an electron 1.10 eV from the conduction-band bottom, at a charge of 0. Methods can differ by half an eV or more on such a carrier, even on one structure.", "At a charge of −1 the defect has more electrons than its kind usually holds. The extra electrons may be trapped on the host's atoms beside it, and no run shows whether they would be lower if trapped far away.", "The remaining notes are on the crystal's structure and ground state.", "The crystal lies 6 meV per atom above another structure of this formula, a measured one (COD 2009724) in space group I-43m."], "on_the_method": {"known_error": "This sort of defect wasn't checked systematically, but donors' levels deeper than 0.1 eV were 0.3 eV from measured ones on average, and anion vacancies' 0.5 eV."}}, "run_times": {"this_property": ["Our DFT code, r²SCAN single point (16 atoms, 60 k-points): 5 s on 4 vCPUs (Intel Xeon).", "Our DFT code, HSE06 single point with band energies (16 atoms, 45 k-points, bands at 6 k-points): 29 s on 16 vCPUs (AMD EPYC).", "Our DFT code, r²SCAN single point with band energies (16 atoms, 144 k-points, bands at 4 k-points): 9 s on 4 vCPUs (Intel Xeon).", "Our DFT code, r²SCAN DFPT Γ-point phonons, permittivity and Born charges with their ground state (16 atoms, 60 k-points, further k-points of its own for the field's response): 24 s on 16 vCPUs (AMD EPYC).", "pydefect, finite-size charge corrections, 16 runs: 2 to 5 s each on 4 vCPUs, summing to 44 s.", "Its runs, timed or not, include those on the perfect crystal, and the semilocal search for the defect's structures."]}}